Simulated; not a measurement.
{"material": "Pd(111) on Ta-ended TaN(0001) (tungsten carbide structure)", "family": "metal films on ceramics with which they would react", "design": {"metal": "Pd(111)", "substrate": "theta-TaN(0001):Ta"}, "interface": "Pd(111) on Ta-ended TaN(0001) (tungsten carbide structure)", "metal_structure": "fcc", "model": "A clean film on a clean face, at 0 K. It is strained to a common cell with at least six of its atoms to a layer, and never to a smaller one or a multiple of that, even where the two lattices match, so it usually meets the face at many different sites. The work of adhesion is the work to part them, or twice the metal's surface energy if that is less. The contact angle follows from it by the Young–Dupré equation.", "method": "r²SCAN+rVV10 with PAW at 450 eV, in the DFT code. The learned potential PET-MAD searched for the face's reconstruction and the film's placing, and DFT relaxed the lowest that it found, with the ceramic's lower half held and the film's outer layers rigid. There is no dipole correction. Each material's crystal and surface energy, and an insulator's band edges, were calculated once beforehand, and aren't among this design's timed runs.", "check_against_measurements": {"summary": "This method failed its check. On 45 pairs that would react, changes in the work of adhesion were 1.3 J/m² from those of liquid drops, mostly read at second hand, where 0.45 was allowed and predicting none gives 0.94. Under half of the large changes had the right sign. The drops' works were divided by 0.78, for temperature. A real drop lies on the products of its reaction, while this film lies on the unreacted crystal. The angle was not scored, and the height and any barrier are unchecked.", "properties": {}}, "warnings": ["This face's ending names its highest atoms, or an ionic crystal's highest cation, which needn't make up its whole outer plane."], "work_of_adhesion_J_per_m2": 3.78, "work_to_part_J_per_m2": 5.76, "work_to_part_before_sides_relax_J_per_m2": 5.91, "work_to_part_by_PET_MAD_J_per_m2": 5.62, "given_back_as_sides_relax_J_per_m2": {"film": 0.13, "ceramic": 0.02}, "contact_angle_degrees": 0, "metal_surface_energy_J_per_m2": 1.89, "ceramic_surface_energy_mean_of_both_faces_J_per_m2": 4.51, "first_layer_above_highest_ceramic_atom_angstrom": 2.24, "first_layer_to_nearest_ceramic_atom": {"Pd–Ta": {"least_angstrom": 2.43, "mean_angstrom": 2.57, "film_atoms": 13, "film_atoms_near_the_least": 13, "near_means_within_angstrom": 0.35}, "Pd–N": {"least_angstrom": 3.65, "mean_angstrom": 3.82, "film_atoms": 13, "film_atoms_near_the_least": 12, "near_means_within_angstrom": 0.35}}, "in_the_top_angstrom_of_a_cell_of_the_bare_face": "1 Ta", "area_angstrom2": 89.2, "film_principal_strains": [0.0229, 0.0229], "angle_as_laid_between_film_shortest_in_plane_bond_and_face_shortest_repeat_degrees": 16.1, "k_mesh": [3, 3, 1], "crystals": ["TaN is indexed in P-6m2, with a = 2.930 Å, c = 2.880 Å, as DFT relaxed it. It started from the Crystallography Open Database's entry 1538016, which PET-MAD relaxed first."], "structure_relaxed_by_PET_MAD": {"cell_angstrom": [[-0.0, 10.149, 0.0], [-8.79, 5.075, 0.0], [0.0, 0.0, 26.886]], "elements": ["Ta", "Ta", "Ta", "Ta", "Ta", "Ta", "Ta", "Ta", "Ta", "Ta", "Ta", "Ta", "N", "N", "N", "N", "N", "N", "N", "N", "N", "N", "N", "N", "Ta", "Ta", "Ta", "Ta", "Ta", "Ta", "Ta", "Ta", "Ta", "Ta", "Ta", "Ta", "N", "N", "N", "N", "N", "N", "N", "N", "N", "N", "N", "N", "Ta", "Ta", "Ta", "Ta", "Ta", "Ta", "Ta", "Ta", "Ta", "Ta", "Ta", "Ta", "N", "N", "N", "N", "N", "N", "N", "N", "N", "N", "N", "N", "Pd", "Pd", "Pd", "Pd", "Pd", "Pd", "Pd", "Pd", "Pd", "Pd", "Pd", "Pd", "Pd", "Pd", "Pd", "Pd", "Pd", "Pd", "Pd", "Pd", "Pd", "Pd", "Pd", "Pd", "Pd", "Pd", "Pd", "Pd", "Pd", "Pd", "Pd", "Pd", "Pd", "Pd", "Pd", "Pd", "Pd", "Pd", "Pd", "Pd", "Pd", "Pd", "Pd", "Pd", "Pd", "Pd", "Pd", "Pd", "Pd", "Pd", "Pd", "Pd"], "positions_angstrom": [[-7.281, 12.699, 12.389], [-5.857, 10.142, 12.366], [-2.927, 10.103, 12.389], [-7.368, 7.631, 12.388], [-4.478, 7.572, 12.383], [-1.496, 7.641, 12.396], [-5.871, 5.024, 12.394], [-2.93, 5.076, 12.395], [-8.779, 10.234, 12.383], [-4.32, 2.481, 12.382], [-1.425, 2.553, 12.392], [-8.79, 5.07, 12.394], [-1.468, 5.938, 10.921], [0.003, 3.411, 10.923], [-5.876, 8.456, 10.919], [-1.465, 10.991, 10.932], [-7.329, 5.92, 10.932], [-4.412, 5.907, 10.921], [0.004, 8.458, 10.933], [-5.837, 13.511, 10.924], [-2.914, 3.378, 10.919], [-7.317, 11.004, 10.918], [-4.389, 10.98, 10.918], [-2.957, 8.445, 10.927], [-7.323, 12.688, 9.492], [-5.86, 10.149, 9.487], [-2.929, 10.148, 9.493], [-7.327, 7.613, 9.492], [-4.4, 7.609, 9.49], [-1.468, 7.616, 9.495], [-5.861, 5.071, 9.494], [-2.93, 5.076, 9.488], [-0.001, 5.081, 9.49], [-4.389, 2.535, 9.49], [-1.461, 2.539, 9.493], [0.0, -0.0, 9.498], [-1.465, 5.92, 8.089], [0.0, 3.383, 8.089], [-5.86, 8.458, 8.089], [-1.465, 0.846, 8.089], [-7.325, 5.92, 8.089], [-4.395, 5.92, 8.089], [0.0, 8.458, 8.089], [-5.86, 3.383, 8.089], [-2.93, 3.383, 8.089], [-7.325, 10.995, 8.089], [-4.395, 10.995, 8.089], [-2.93, 8.458, 8.089], [-7.324, 12.686, 6.539], [-5.86, 10.149, 6.539], [-2.93, 10.149, 6.539], [-7.324, 7.612, 6.539], [-4.395, 7.612, 6.539], [-1.465, 7.612, 6.539], [-5.86, 5.074, 6.539], [-2.93, 5.074, 6.539], [-8.789, 10.149, 6.539], [-4.394, 2.537, 6.539], [-1.465, 2.537, 6.539], [-8.789, 5.074, 6.539], [-1.464, 5.921, 5.5], [-8.789, 8.458, 5.5], [-5.859, 8.458, 5.5], [-1.464, 0.846, 5.5], [-7.324, 5.921, 5.5], [-4.394, 5.921, 5.5], [-8.789, 13.533, 5.5], [-5.859, 3.384, 5.5], [-2.929, 3.384, 5.5], [-7.324, 10.995, 5.5], [-4.394, 10.995, 5.5], [-2.929, 8.458, 5.5], [-4.341, 10.585, 14.573], [-5.164, 13.35, 14.633], [-5.472, 5.988, 14.675], [-7.751, 13.993, 14.64], [-6.184, 8.565, 14.563], [-8.249, 6.518, 14.639], [-1.535, 9.803, 14.64], [-7.024, 11.18, 14.565], [-8.995, 9.074, 14.617], [-2.456, 2.322, 14.672], [-9.608, 11.845, 14.664], [-2.914, 5.012, 14.814], [-3.38, 7.882, 14.631], [-2.714, 10.863, 16.915], [-3.435, 3.449, 16.964], [-4.009, 6.252, 16.964], [-6.107, 4.304, 16.927], [-4.696, 8.951, 16.887], [-6.743, 7.004, 16.913], [-8.778, 15.173, 16.942], [-5.431, 11.666, 16.888], [-7.41, 9.676, 16.883], [-9.484, 7.696, 16.92], [-8.08, 12.425, 16.908], [-1.295, 5.354, 16.959], [-1.946, 8.142, 16.927], [-1.113, 1.116, 19.14], [-1.79, 3.848, 19.14], [-2.466, 6.58, 19.14], [-4.494, 4.629, 19.14], [-3.142, 9.313, 19.14], [-5.17, 7.361, 19.14], [-7.198, 5.41, 19.14], [-3.818, 12.046, 19.14], [-5.846, 10.094, 19.14], [-7.875, 8.142, 19.14], [-6.522, 12.826, 19.14], [-8.551, 10.874, 19.14], [-9.227, 13.607, 19.14], [-4.269, 10.484, 21.386], [-4.945, 13.216, 21.386], [-5.621, 5.8, 21.386], [-7.649, 13.997, 21.386], [-6.297, 8.532, 21.386], [-8.325, 6.58, 21.386], [-1.564, 9.703, 21.386], [-6.973, 11.265, 21.386], [-9.002, 9.313, 21.386], [-2.24, 2.287, 21.386], [-9.678, 12.045, 21.386], [-2.916, 5.019, 21.386], [-3.592, 7.752, 21.386]]}, "structure_relaxed_by_DFT": {"cell_angstrom": [[-0.0, 10.149, 0.0], [-8.79, 5.075, 0.0], [0.0, 0.0, 26.886]], "elements": ["Ta", "Ta", "Ta", "Ta", "Ta", "Ta", "Ta", "Ta", "Ta", "Ta", "Ta", "Ta", "N", "N", "N", "N", "N", "N", "N", "N", "N", "N", "N", "N", "Ta", "Ta", "Ta", "Ta", "Ta", "Ta", "Ta", "Ta", "Ta", "Ta", "Ta", "Ta", "N", "N", "N", "N", "N", "N", "N", "N", "N", "N", "N", "N", "Ta", "Ta", "Ta", "Ta", "Ta", "Ta", "Ta", "Ta", "Ta", "Ta", "Ta", "Ta", "N", "N", "N", "N", "N", "N", "N", "N", "N", "N", "N", "N", "Pd", "Pd", "Pd", "Pd", "Pd", "Pd", "Pd", "Pd", "Pd", "Pd", "Pd", "Pd", "Pd", "Pd", "Pd", "Pd", "Pd", "Pd", "Pd", "Pd", "Pd", "Pd", "Pd", "Pd", "Pd", "Pd", "Pd", "Pd", "Pd", "Pd", "Pd", "Pd", "Pd", "Pd", "Pd", "Pd", "Pd", "Pd", "Pd", "Pd", "Pd", "Pd", "Pd", "Pd", "Pd", "Pd", "Pd", "Pd", "Pd", "Pd", "Pd", "Pd"], "positions_angstrom": [[-7.287, 12.696, 12.38], [-5.858, 10.143, 12.366], [-2.929, 10.113, 12.383], [-7.36, 7.633, 12.382], [-4.468, 7.587, 12.375], [-1.493, 7.644, 12.379], [-5.873, 5.029, 12.378], [-2.933, 5.082, 12.376], [-8.776, 10.223, 12.375], [-4.335, 2.487, 12.376], [-1.427, 2.555, 12.377], [-8.789, 5.072, 12.379], [-1.467, 5.94, 10.919], [0.007, 3.405, 10.915], [-5.874, 8.457, 10.91], [-1.463, 10.994, 10.928], [-7.328, 5.919, 10.926], [-4.412, 5.91, 10.918], [0.002, 8.459, 10.927], [-5.844, 13.513, 10.915], [-2.914, 3.379, 10.919], [-7.318, 11.003, 10.91], [-4.388, 10.983, 10.911], [-2.952, 8.454, 10.917], [-7.322, 12.686, 9.49], [-5.86, 10.148, 9.486], [-2.93, 10.147, 9.491], [-7.326, 7.613, 9.491], [-4.402, 7.609, 9.488], [-1.469, 7.614, 9.491], [-5.86, 5.07, 9.49], [-2.93, 5.075, 9.491], [0.001, 5.081, 9.488], [-4.389, 2.533, 9.488], [-1.461, 2.54, 9.49], [0.0, -0.0, 9.494], [-1.465, 5.92, 8.089], [0.0, 3.383, 8.089], [-5.86, 8.458, 8.089], [-1.465, 0.846, 8.089], [-7.325, 5.92, 8.089], [-4.395, 5.92, 8.089], [0.0, 8.458, 8.089], [-5.86, 3.383, 8.089], [-2.93, 3.383, 8.089], [-7.325, 10.995, 8.089], [-4.395, 10.995, 8.089], [-2.93, 8.458, 8.089], [-7.324, 12.686, 6.539], [-5.86, 10.149, 6.539], [-2.93, 10.149, 6.539], [-7.324, 7.612, 6.539], [-4.395, 7.612, 6.539], [-1.465, 7.612, 6.539], [-5.86, 5.074, 6.539], [-2.93, 5.074, 6.539], [-8.789, 10.149, 6.539], [-4.394, 2.537, 6.539], [-1.465, 2.537, 6.539], [-8.789, 5.074, 6.539], [-1.464, 5.921, 5.5], [-8.789, 8.458, 5.5], [-5.859, 8.458, 5.5], [-1.464, 0.846, 5.5], [-7.324, 5.921, 5.5], [-4.394, 5.921, 5.5], [-8.789, 13.533, 5.5], [-5.859, 3.384, 5.5], [-2.929, 3.384, 5.5], [-7.324, 10.995, 5.5], [-4.394, 10.995, 5.5], [-2.929, 8.458, 5.5], [-4.36, 10.619, 14.551], [-5.178, 13.342, 14.622], [-5.472, 5.987, 14.645], [-7.753, 13.993, 14.624], [-6.152, 8.561, 14.544], [-8.256, 6.51, 14.622], [-1.534, 9.784, 14.625], [-7.054, 11.157, 14.544], [-8.977, 9.06, 14.602], [-2.442, 2.299, 14.649], [-9.616, 11.843, 14.636], [-2.911, 4.99, 14.803], [-3.386, 7.886, 14.621], [-2.714, 10.86, 16.884], [-3.439, 3.445, 16.918], [-4.004, 6.249, 16.915], [-6.102, 4.313, 16.894], [-4.692, 8.948, 16.86], [-6.742, 7.003, 16.879], [-8.778, 15.177, 16.922], [-5.435, 11.672, 16.862], [-7.418, 9.674, 16.857], [-9.494, 7.701, 16.889], [-8.084, 12.427, 16.878], [-1.299, 5.353, 16.916], [-1.944, 8.135, 16.896], [-1.113, 1.119, 19.1], [-1.789, 3.852, 19.1], [-2.466, 6.584, 19.1], [-4.494, 4.632, 19.1], [-3.142, 9.317, 19.1], [-5.17, 7.365, 19.1], [-7.198, 5.413, 19.1], [-3.818, 12.049, 19.1], [-5.846, 10.097, 19.1], [-7.874, 8.146, 19.1], [-6.522, 12.83, 19.1], [-8.55, 10.878, 19.1], [-9.227, 13.61, 19.1], [-4.268, 10.488, 21.346], [-4.945, 13.22, 21.346], [-5.621, 5.803, 21.346], [-7.649, 14.001, 21.346], [-6.297, 8.536, 21.346], [-8.325, 6.584, 21.346], [-1.564, 9.707, 21.346], [-6.973, 11.268, 21.346], [-9.001, 9.317, 21.346], [-2.24, 2.29, 21.346], [-9.677, 12.049, 21.346], [-2.916, 5.023, 21.346], [-3.592, 7.755, 21.346]]}, "work_of_adhesion_is_capped": "The calculated work to part is larger than the metal's own work of cohesion, so the work of adhesion is the latter. The work to part is the interface's, and a margin of under about 0.1 J/m² doesn't settle which would break first.", "notes_on_the_results": {"warnings": ["By PET-MAD's energies of known phases, these two would react, by 0.05 eV an atom. This is their contact before any new phase has grown."]}, "run_times": ["search of a film's placings with PET-MAD (124 atoms): 52 s on 16 vCPUs (AMD EPYC).", "r²SCAN+rVV10 relaxation of a slab, 5 runs (52 to 124 atoms): 31 to 585 s each on 16 vCPUs (AMD EPYC, Intel Xeon)."]}